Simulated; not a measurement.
{"formula": "Ca3ZrSi2O9", "space_group": "P2_1/c", "property": "point defect", "of": {"defect": "O vacancy", "site": ["O", "4e", 0.3425, 0.6083, 0.0154]}, "method": {"name": "HSE06 supercell at one k-point, with the atoms held where r²SCAN left them after a search in PBEsol, and corrected for its size", "program": "VASP 6.6.1, with our DFT code for the band gap and the permittivities, and pydefect 0.10.1 for the correction", "known_error": "Seven anion vacancies' levels were 0.5 eV from measured ones on average."}, "notes": ["The remaining notes are on the crystal's structure and ground state.", "The gap in r²SCAN is typically 20 to 30% too narrow, by our tests."], "caution": "Some of these results are doubtful; see the notes after them.", "values": {"stable_charges": null, "transition_levels": null}, "structure": {"cell": {"a": 7.374, "b": 10.181, "c": 10.425, "beta": 91.09}, "sites": [["Ca", "4e", 0.1183, 0.1721, 0.0883], ["Ca", "4e", 0.3646, 0.0788, 0.3871], ["Ca", "4e", 0.3732, 0.6955, 0.4003], ["Zr", "4e", 0.1228, 0.5643, 0.1149], ["Si", "4e", 0.1674, 0.6234, 0.6833], ["Si", "4e", 0.4017, 0.1352, 0.809], ["O", "4e", 0.0856, 0.0047, 0.2532], ["O", "4e", 0.095, 0.111, 0.511], ["O", "4e", 0.1063, 0.7363, 0.2436], ["O", "4e", 0.1418, 0.6191, 0.5308], ["O", "4e", 0.3061, 0.5002, 0.2631], ["O", "4e", 0.3425, 0.6083, 0.0154], ["O", "4e", 0.3557, 0.235, 0.2246], ["O", "4e", 0.3792, 0.1679, 0.9585], ["O", "4e", 0.3834, 0.6063, 0.7265]], "relaxed_in": "r²SCAN", "starting_structure": "a measured one from the Crystallography Open Database"}, "ground_state": {"method": "r²SCAN", "program": "our DFT code", "energy_above_hull_meV_per_atom": 0, "magnetic_order": "none"}, "notes_on_the_results": {"notes": ["Charges from +2 to −2 were calculated, in a supercell of 120 atoms whose images lie 12.6 Å apart. There, at one mean-value k-point, away from Γ, VASP relaxed 13 defect structures with PBEsol, and then, with r²SCAN, the best at each charge that the defect held. A relaxation stops, often at its first step in the second functional, once it is predicted to gain under 4 meV more in the first or 8 meV in the second, and that gain is counted. One that runs out of steps may have up to 50 meV left. The size correction (after Kumagai and Oba) uses a static permittivity of 10.1 to 12.6 by axis. Of three sites it is on the one that is lowest at a charge of +2, by 1.57 and 1.95 eV in PBEsol. Its other charges were started only there, and on another site its levels may differ. Of the nine sites that O has, only three were calculated.", "VASP then ran HSE06 on five of the defect's structures and on the perfect cell, with the atoms held. Those are the states that were stable in r²SCAN or might become so, and the hybrid hasn't tested any other charge. The valence-band top is the perfect cell's highest level, moved by r²SCAN's step from its k-point to the true top, and the gap of 6.3 eV is HSE06's by our DFT code.", "Its levels in HSE06 aren't settled, since not every run finished soundly.", "Counting from the valence-band top, the study from r²SCAN's energies, in the same gap, has (+2/+1) at 3.84 eV; (+1/0) at 4.84 eV; (0/−1) at 5.57 eV.", "These further numbers aren't settled. By HSE06's own states, at +2, +1, 0 and −1, (+2/+1) lies 2.41 eV below the conduction-band bottom, (+1/0) lies 1.57 eV below the conduction-band bottom and (0/−1) lies 0.67 eV below the conduction-band bottom."]}, "run_times": {"this_property": ["Our DFT code, r²SCAN single point (60 atoms, 12 k-points): 11 s on 16 vCPUs (AMD EPYC).", "Our DFT code, HSE06 single point with band energies (60 atoms, 12 k-points, bands at 4 k-points): 5.7 min on 32 vCPUs (AMD EPYC).", "Our DFT code, r²SCAN single point with band energies (60 atoms, 36 k-points, bands at 4 k-points): 20 s on 16 vCPUs (AMD EPYC).", "Our DFT code, r²SCAN DFPT Γ-point phonons, permittivity and Born charges with their ground state (60 atoms, 12 k-points, further k-points of its own for the field's response): 5.7 min on 16 vCPUs (AMD EPYC).", "pydefect, finite-size charge corrections, 17 runs: 2 to 5 s each on 4 vCPUs, summing to 48 s.", "Its runs, timed or not, include those on the perfect crystal, and the semilocal search for the defect's structures."]}}